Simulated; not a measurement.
{"formula": "CaAg2Au9", "space_group": "R-3m", "property": "relaxed structure and formation energy", "method": {"name": "r²SCAN", "program": "dft", "known_error": "On alloys and other crystals with few anions or none in our tests, it missed measured formation enthalpies by 0.05 eV per atom and volumes by 1.5% on average. Its competing phases and elements may have used any of our builds. Put on one zero, their energies agreed within 0.13 meV per atom in nine of ten, but about one magnetic run in fifty ended in another state."}, "notes": ["A learned potential took the relaxation's first steps, and DFT finished it. No distortion of lower symmetry was looked for, except any that an order of spins or orbitals brings, so the crystal may be unstable against one.", "The values with spin–orbit coupling rest on a further run, with no atom moved. All the others leave it out.", "The hull is built from a list of measured and predicted phases of these elements, in the same method. Most of those were relaxed by a learned potential and then loosely by DFT, which in a few left the potential's cell as it was.", "In our tests the cohesive energies of 22 transition metals missed by 0.4 eV per atom on average, and a compound carries its elements' errors in proportion.", "The states at the Fermi level are averaged over about 0.1 eV.", "A label such as Au1 counts that element's sites, in the structure's order.", "The formation energy is relative to fcc Ca, fcc Ag and fcc Au.", "Our list of phases has no other structure of this formula, so none was compared."], "values": {"formation_energy_eV_per_atom": -0.204, "energy_above_hull_meV_per_atom": 52, "cohesive_energy_eV_per_atom": 3.42, "band_gap_eV": 0.0, "states_at_fermi_level_per_eV_per_atom": 0.28, "unenhanced_sommerfeld_coefficient_mJ_per_K2_per_mol_of_atoms": 0.67, "density_g_per_cm3": 14.18, "volume_Å3_per_atom": 19.79, "magnetic_order": "none", "formation_energy_with_spin_orbit_eV_per_atom": -0.211, "band_gap_with_spin_orbit_eV": 0.0, "states_at_fermi_level_with_spin_orbit_per_eV_per_atom": 0.29, "dimensions_of_bonding": 3, "is_polar": false, "nearest_neighbours_Å": {"Au–Au": 2.72, "Ag–Au": 3.03, "Ca–Au": 3.18}, "neighbours": {"Ca": "18 Au (6 at 3.18 and 12 at 3.60 Å)", "Ag": "12 Au (3 at 3.03, 3 at 3.20 and 6 at 3.29 Å) and 3 Ag at 3.28 Å", "Au1": "6 Au at 2.72 Å and 6 Ag at 3.20 Å [icosahedron]", "Au2": "9 Au (3 at 2.81, 3 at 2.83 and 3 at 3.18 Å) and 3 Ca at 3.18 Å", "Au3": "7 Au at 2.72 to 2.83 Å, 3 Ag (1 at 3.03 and 2 at 3.29 Å) and 2 Ca at 3.60 Å [icosahedron]"}, "lowest_mixture_of_other_formulas": [{"formula": "CaAu6", "space_group": "C2/c", "share_of_atoms": 0.583, "formation_energy_eV_per_atom": -0.388, "structure_is_from": "OQMD"}, {"formula": "Ag2Au3", "space_group": "P4/m", "share_of_atoms": 0.417, "formation_energy_eV_per_atom": -0.071, "structure_is_from": "OQMD"}], "energy_above_that_mixture_meV_per_atom": 52}, "structure": {"cell": {"a": 5.506, "c": 27.132}, "sites": [["Ca", "3a", 0, 0, 0], ["Ag", "6c", 0, 0, 0.152], ["Au", "3b", 0, 0, 0.5], ["Au", "6c", 0, 0, 0.3335], ["Au", "18h", 0.1646, 0.8354, 0.2476]], "relaxed_in": "r²SCAN", "before_relaxation": {"source": "a calculated one from the Alexandria database", "space_group": "R-3m", "cell": {"a": 5.517, "c": 27.887}, "sites": [["Ca", "3a", 0, 0, 0], ["Ag", "6c", 0, 0, 0.153], ["Au", "3b", 0, 0, 0.5], ["Au", "6c", 0, 0, 0.3333], ["Au", "18h", 0.1651, 0.8349, 0.2478]]}}, "notes_on_the_results": {"notes": ["No lower state came from starting with parallel spins."]}, "run_times": {"relaxation_and_ground_state": ["The learned potential PET-MAD, first guess at the structure, which DFT may not use (12 atoms): 20 s on 4 vCPUs (AMD EPYC).", "r²SCAN single point, 5 runs (12 atoms): from 10 s (32 k-points, spin-polarised) to 37 s (400 k-points) on 4 vCPUs (Intel Xeon), summing to 92 s.", "r²SCAN relaxation, 2 runs (12 atoms): 10 s (196 k-points, 5 steps) and 14 s (400 k-points, 4 steps) on 16 vCPUs (AMD EPYC).", "r²SCAN single point with band energies (12 atoms, 196 k-points, bands at 98 k-points): 15 s on 16 vCPUs (AMD EPYC).", "r²SCAN single point with density of states (12 atoms, 108 k-points, 864-point k-mesh for the density of states): 10 s on 16 vCPUs (AMD EPYC).", "r²SCAN+SOC single point with density of states (12 atoms, 108 k-points, 864-point k-mesh for the density of states): 32 s on 16 vCPUs (AMD EPYC).", "Together these used 29 vCPU-minutes."]}}